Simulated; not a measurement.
{"formula": "Ni3Al", "space_group": "Pm-3m", "property": "relaxed structure and ground state", "method": {"name": "r²SCAN+D4", "program": "dft", "in_general": "The crystal is relaxed with density functional theory in a plane-wave PAW code, using r²SCAN+D4, with spin. That is r²SCAN, a meta-GGA functional, with the D4 correction for dispersion forces. DFT starts from a learned potential's guess (PET-MAD or PET-OMat) where that lies near the starting structure, and from the starting structure too where the guess goes far. A few collinear magnetic orders are tried wherever a moment survives, and the relaxation keeps the starting symmetry unless such an order lowers it. All this is at 0 K, for perfectly ordered crystals, without zero-point energy, spin–orbit coupling or a Hubbard U. D4 adds an attraction between pairs of atoms, whose strength goes by their elements, their numbers of neighbours and their estimated charges, and a term for triples. For many elements the pairs' strength can change abruptly with the number of neighbours, which put steps of up to 40 meV per atom in the energies of their measured crystals as we scaled the cells. Such steps turned up with Be, Na, Mg, K, Ca, Cr, Mn, Fe, Co, Ni, Rb, Sr, Tc, Ru, Pd, In, Sn, Cs, Ba, Eu, Re, Os, Tl and Pb, though seldom with some of them. Smaller ones, of up to about 7 meV per atom, also turned up with some of the other elements, most often Mo and W.", "caveats": ["In our tests, without D4, r²SCAN made most magnetic metals' net moments too large, a few by over half. A weak moment can be several times too large, and even a large one may not be real."]}, "notes": ["In our tests, without D4, r²SCAN made most magnetic metals' net moments too large, a few by over half. A weak moment can be several times too large, and even a large one may not be real.", "The dispersion term of r²SCAN+D4 can change abruptly with an atom's number of neighbours. As we scaled measured crystals' cells, this put steps of up to 12 meV per atom in the energies of some with Ni. We didn't check this crystal or its elements' references for such a step. One could make its cell and energy wrong."], "structure": {"cell": {"a": 3.515}, "sites": [["Ni", "3c", 0, 0.5, 0.5], ["Al", "1a", 0, 0, 0]], "relaxed_in": "r²SCAN+D4", "starting_structure": "a calculated one from the Materials Project", "before_relaxation": {"space_group": "Pm-3m", "cell": {"a": 3.523}, "sites": [["Ni", "3c", 0, 0.5, 0.5], ["Al", "1a", 0, 0, 0]]}}, "values": {"volume_Å3_per_atom": 10.86, "density_g_per_cm3": 7.77, "formation_energy_eV_per_atom": -0.431, "band_gap_eV": 0.0, "magnetic_order": "ferromagnetic", "net_spin_moment_μB_per_formula_unit": 0.89, "largest_atomic_spin_moment_μB": 0.36}, "notes_on_the_results": {"notes": ["Relaxed Ni₃Al: space group Pm-3m, 4 atoms in the primitive cell, 10.86 Å³ per atom, 7.77 g/cm³", "Neighbours: Ni has 8 Ni at 2.49 Å and 4 Al at 2.49 Å [cuboctahedron]. Al has 12 Ni at 2.49 Å [cuboctahedron]. The shortest Al–Al distance is 3.51 Å.", "Formation energy: −0.431 eV per atom, from ferromagnetic fcc Ni (space group Fm-3m) and fcc Al (space group Fm-3m).", "Magnetism: ferromagnetic, with a net moment of 0.89 μB per formula unit (μ₀M = 0.238 T). The moments within atomic spheres, whose radii are about 0.4 of each atom's shortest bond and so grow with it, are Ni 0.36, Al −0.03 μB.", "This is the lowest state found from eight collinear starts. On the structure relaxed from parallel spins, rougher runs with fewer k-points give the states these energies in meV per Ni, by the share of Ni–Ni pairs that are opposed: parallel, 0; 1/4 at 2.49 Å (0.2 μB on Ni), +23; no moments, +28. With each relaxed and with the full k-points, the best other state lies 26 meV per Ni higher. An order that turns over less often, as with two layers up and two down, or unevenly, as with one spin in four, lies closer to parallel spins, at +23 meV per Ni in the rougher runs, but isn't counted as the best other state.", "Band gap (r²SCAN+D4): none, so it is a metal. The density of states at the Fermi level, averaged over about 0.1 eV, is 0.51 per eV per atom. Its spin polarisation is 60%, in favour of the minority spin."]}, "run_times": {"this_calculation": ["r²SCAN+D4 single point, 10 runs: from 3 s (4 atoms, 256 k-points, spin-polarised) to 87 s (8 atoms, 432 k-points, spin-polarised, light settings) on 4 vCPUs, summing to 3.6 min.", "r²SCAN+D4 single point (16 atoms, 256 k-points, spin-polarised, light settings): 8 s on 16 vCPUs (AMD EPYC).", "r²SCAN+D4 relaxation, 2 runs (4 atoms): 15 s (864 k-points, spin-polarised, 5 steps) and 26 s (5,324 k-points, 4 steps) on 4 vCPUs.", "r²SCAN+D4 relaxation (4 atoms, 5,324 k-points, spin-polarised, 4 steps): 33 s on 16 vCPUs (Intel Xeon).", "r²SCAN+D4 single point with band energies (4 atoms, 5,324 k-points, bands at 176 k-points, spin-polarised): 22 s on 4 vCPUs (AMD EPYC).", "Together these used 30 vCPU-minutes."]}}